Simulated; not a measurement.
{"formula": "Cs5SbO4F2", "space_group": "Amm2", "property": "refractive index and optical absorption", "method": {"name": "r²SCAN+rVV10 by independent particles, moved to HSE06's gap, without excitons, local fields, phonons or spin–orbit coupling", "program": "dft", "known_error": "In our tests on 54 crystals with direct gaps over 1.2 eV, it missed the refractive index measured below the gap by 3% on average, while Abbe numbers were about a quarter too high, and absorption near the edge was often only half the measured."}, "notes": ["If p, d or f levels of Sb form a band edge, spin–orbit coupling mixes them, which can brighten a weak or forbidden transition, though not one that parity forbids, and can shrink the spread between polarisations.", "The remaining notes are on the crystal's structure and ground state.", "The gap in r²SCAN+rVV10 is typically 20 to 30% too narrow, by our tests."], "structure": {"cell": {"a": 8.409, "b": 10.667, "c": 6.919}, "sites": [["Cs", "2a", 0, 0, 0], ["Cs", "8f", 0.2625, 0.1796, 0.4953], ["Sb", "2b", 0.5, 0, -0.0006], ["O", "4c", 0.3178, 0, 0.1589], ["O", "4e", 0.5, 0.1426, 0.8371], ["F", "4d", 0, 0.2262, 0.7547]], "relaxed_in": "r²SCAN+rVV10", "starting_structure": "a calculated one from the Alexandria database"}, "values": {"refractive_index_at_long_wavelengths": 1.65, "electronic_permittivity": 2.71, "refractive_index_at_589_nm": 1.67, "refractive_index_at_589_nm_by_polarisation": {"along a": 1.67, "along b": 1.67, "along c": 1.66}, "birefringence_at_long_wavelengths": 0.006, "birefringence_at_589_nm": 0.007, "abbe_number": 42, "onset_of_direct_absorption_at_1_per_μm_eV": 5.17, "onset_above_band_gap_eV": 0.49, "onset_of_direct_absorption_at_10_per_μm_eV": 5.58, "direct_absorption_at_589_nm_per_μm": 0, "efficiency_of_an_ideal_solar_cell_0.5_μm_thick_by_direct_absorption_percent": 0.0}, "ground_state": {"method": "r²SCAN+rVV10", "program": "dft", "energy_above_hull_meV_per_atom": 30, "magnetic_order": "none"}, "notes_on_the_results": {"notes": ["Every transition is moved up by 1.13 eV, which makes the least direct gap 4.68 eV, as in HSE06. That is also its band gap.", "The transition across r²SCAN+rVV10's least direct gap, at Γ, is weak: its Kane energy 2|p|²/m is 0.08 eV, as a mean over polarisations (0.24 along a, 0.00 along b and 0.00 along c). The first transition at that point whose mean Kane energy is 1 eV or more lies 0.47 eV higher.", "Direct absorption that is under 1 per μm, but can still matter in a thick piece, begins at the least direct gap of 4.68 eV.", "Some polarisation reaches 1 per μm at 5.14 eV, and at 5.26 eV all of them do, a spread of 0.11 eV. By axis, it is first reached at 5.24 eV along a, 5.14 eV along b and 5.26 eV along c.", "Up to 12 eV, the mean ε₂, smoothed by 0.1 eV, has peaks of 2.1 at 6.2 eV, 1.7 at 8.6 eV, 2.1 at 9.7 eV and 2.1 at 10.3 eV.", "The onsets share the error of HSE06's gap. In our tests on crystals other than halides to which it gave 4 to 6 eV, HSE06 missed 14 measured band gaps by 0.4 eV on average, nearly always too narrow, and 28 edges of absorption by as much, either way."]}, "run_times": {"this_property": ["HSE06 single point with band energies (12 atoms, 3×3×3 k-mesh, bands at 5 k-points): 17 s on 16 vCPUs (Intel Xeon).", "r²SCAN+rVV10 single point with independent-particle optics (12 atoms, 60 k-points, 30-point k-mesh for the optics, 106 bands, k·p interpolation between the k-points): 80 s on 4 vCPUs (Intel Xeon).", "r²SCAN+rVV10 single point with independent-particle optics (12 atoms, 60 k-points, 1 k-point for the optics, 29 empty bands): 56 s on 4 vCPUs (Intel Xeon).", "Together these used 14 vCPU-minutes."]}}